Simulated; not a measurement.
{"formula": "Ca3Mn2WO9", "space_group": "P2_1/c", "property": "electric field gradients and quadrupole couplings", "method": {"name": "r²SCAN+U (U = 1.7 eV on Mn and 3 eV on W)", "program": "dft", "known_error": "In our tests on 74 crystals, none a known magnet or with a U, 83 quadrupole couplings lay typically 10% from the measured ones, but small ones can be far off, and in four salts with nearly degenerate d orbitals Fe's Mössbauer splittings were mostly 1.6 to 3 times too large."}, "notes": ["The gradients are for atoms at rest. Vzz is the tensor's principal value of largest size. A coupling is the size of eQVzz/h, for the isotope's tabulated quadrupole moment Q (Stone, IAEA, INDC(NDS)-0833, 2021). A site's number counts its element's sites in the structure's order.", "Spin–orbit coupling is left out, which can move the gradients at and beside W. In our tests it moved some heavy elements' by next to nothing, and Bi's in Bi₂Se₃ by over half.", "We haven't compared a gradient at W with measurement, so the known error doesn't cover it.", "The gradients are those of the magnetic state, whose order, uneven filling of the orbitals or slight distortion can give a site a gradient or an asymmetry that the structure's symmetry forbids. Where it makes a site's atoms differ, the largest is given. An NQR line leaves out the hyperfine field of that order, which would split it.", "The remaining notes are on the crystal's structure and ground state.", "In our tests on oxides, the gap in r²SCAN with a U missed measured ones by 0.5 eV on average, and was about as often too wide as too narrow.", "r²SCAN+U can choose the wrong magnetic order, or give one to a crystal that really has none."], "caution": "Some of these results are doubtful; see the notes after them.", "values": {"sites": {"Ca1": {"Vzz_1e21_V_per_m2": -2.52, "asymmetry": 0.36, "isotope": "43Ca", "quadrupole_coupling_size_MHz": 2.49, "highest_NQR_line_MHz": 0.526}, "Ca2": {"Vzz_1e21_V_per_m2": -2.57, "asymmetry": 0.47, "isotope": "43Ca", "quadrupole_coupling_size_MHz": 2.53, "highest_NQR_line_MHz": 0.531}, "Ca3": {"Vzz_1e21_V_per_m2": 1.37, "asymmetry": 0.91, "isotope": "43Ca", "quadrupole_coupling_size_MHz": 1.36, "highest_NQR_line_MHz": 0.265}, "Mn1": {"Vzz_1e21_V_per_m2": 1.91, "asymmetry": 0.94, "Vzz_axis": "at 16° to its shortest bond (to O)", "isotope": "55Mn", "quadrupole_coupling_size_MHz": 15.2, "highest_NQR_line_MHz": 4.06}, "Mn2": {"Vzz_1e21_V_per_m2": 2.76, "asymmetry": 0.5, "Vzz_axis": "at 13° to its shortest bond (to O)", "isotope": "55Mn", "quadrupole_coupling_size_MHz": 22.0, "highest_NQR_line_MHz": 6.32}, "Mn3": {"Vzz_1e21_V_per_m2": 3.77, "asymmetry": 0.64, "Vzz_axis": "towards a neighbouring O", "isotope": "55Mn", "quadrupole_coupling_size_MHz": 30.1, "highest_NQR_line_MHz": 8.44}, "W": {"Vzz_1e21_V_per_m2": -12.8, "asymmetry": 0.9}, "O1": {"Vzz_1e21_V_per_m2": 9.63, "asymmetry": 0.18, "isotope": "17O", "quadrupole_coupling_size_MHz": 5.96, "highest_NQR_line_MHz": 1.78}, "O2": {"Vzz_1e21_V_per_m2": 1.86, "asymmetry": 0.42, "isotope": "17O", "quadrupole_coupling_size_MHz": 1.15, "highest_NQR_line_MHz": 0.335}, "O3": {"Vzz_1e21_V_per_m2": 8.68, "asymmetry": 0.06, "isotope": "17O", "quadrupole_coupling_size_MHz": 5.37, "highest_NQR_line_MHz": 1.61}, "O4": {"Vzz_1e21_V_per_m2": 3.82, "asymmetry": 0.33, "isotope": "17O", "quadrupole_coupling_size_MHz": 2.37, "highest_NQR_line_MHz": 0.696}, "O5": {"Vzz_1e21_V_per_m2": 4.72, "asymmetry": 0.34, "isotope": "17O", "quadrupole_coupling_size_MHz": 2.92, "highest_NQR_line_MHz": 0.858}, "O6": {"Vzz_1e21_V_per_m2": 8.97, "asymmetry": 0.18, "isotope": "17O", "quadrupole_coupling_size_MHz": 5.55, "highest_NQR_line_MHz": 1.65}, "O7": {"Vzz_1e21_V_per_m2": 3.82, "asymmetry": 0.3, "isotope": "17O", "quadrupole_coupling_size_MHz": 2.37, "highest_NQR_line_MHz": 0.698}, "O8": {"Vzz_1e21_V_per_m2": 2.63, "asymmetry": 0.16, "isotope": "17O", "quadrupole_coupling_size_MHz": 1.63, "highest_NQR_line_MHz": 0.486}, "O9": {"Vzz_1e21_V_per_m2": 2.46, "asymmetry": 0.37, "isotope": "17O", "quadrupole_coupling_size_MHz": 1.52, "highest_NQR_line_MHz": 0.445}}}, "structure": {"cell": {"a": 7.777, "b": 5.503, "c": 17.785, "beta": 115.52}, "sites": [["Ca", "4e", 0.0777, 0.0371, 0.8354], ["Ca", "4e", 0.2345, 0.5545, 0.0029], ["Ca", "4e", 0.3893, 0.06, 0.1543], ["Mn", "2a", 0, 0, 0], ["Mn", "2b", 0.5, 0, 0], ["Mn", "4e", 0.1654, 0.5108, 0.1666], ["W", "4e", 0.3356, 0.0085, 0.3323], ["O", "4e", 0.1111, 0.1936, 0.5739], ["O", "4e", 0.1304, 0.0288, 0.3627], ["O", "4e", 0.1312, 0.6988, 0.5973], ["O", "4e", 0.1907, 0.2106, 0.2367], ["O", "4e", 0.2128, 0.7206, 0.2651], ["O", "4e", 0.2351, 0.5228, 0.4765], ["O", "4e", 0.4445, 0.2048, 0.8951], ["O", "4e", 0.4655, 0.0219, 0.7025], ["O", "4e", 0.4786, 0.6864, 0.9268]], "relaxed_in": "r²SCAN+U (U = 1.7 eV on Mn and 3 eV on W)", "starting_structure": "a calculated one from the Materials Project"}, "ground_state": {"method": "r²SCAN+U", "program": "dft", "energy_above_hull_meV_per_atom": 21, "magnetic_order": "ferromagnetic", "kind_of_order_is_decided_in_this_method": false}, "notes_on_the_results": {"notes": ["By Löwdin's projections, Mn1's d orbitals hold 5.03 electrons, and dxy + dx²−y² − (dxz + dyz)/2 − dz² is +0.23, with z along the axis of Vzz; Mn2's d orbitals hold 5.04 electrons, and dxy + dx²−y² − (dxz + dyz)/2 − dz² is +0.30, with z along the axis of Vzz; Mn3's d orbitals hold 5.04 electrons, and dxy + dx²−y² − (dxz + dyz)/2 − dz² is +0.28, with z along the axis of Vzz. These counts move charge from anions to cations, so they compare only between sites with like neighbours, and to about 0.03 electron. A positive imbalance makes Vzz more positive, but uneven p orbitals, which aren't counted, often outweigh it.", "Where the asymmetry is near 1, Vzz's sign and axis say little.", "The remaining notes are on the crystal's structure and ground state.", "The magnetic order is undecided, since the lowest states are too close to rank with confidence.", "The electrons with a U may settle in several states, and this is the lowest that a search found in this cell."]}, "run_times": {"this_property": ["r²SCAN+U single point with electric field gradients, 2 runs (60 atoms, spin-polarised): 3.7 min (80 k-points) and 6.5 min (140 k-points) on 16 vCPUs (Intel Xeon).", "r²SCAN+U single point (60 atoms, 144 k-points, spin-polarised): 14 min on 16 vCPUs (Intel Xeon).", "Together these used 6.5 vCPU-hours."]}}